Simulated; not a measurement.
{"formula": "MnFeCo2", "space_group": "Imm2", "property": "orbital make-up of the electronic states", "method": {"name": "r²SCAN, with Löwdin's projections of the states", "program": "our DFT code", "known_error": "In our tests on 61 crystals, our DFT code and VASP agreed within 0.05 eV on a centre and 1 point on a share nine times in ten, but another choice of orbitals often changes a share by 10 to 60% of itself, and typically moves a centre by 0.1 eV, or by 0.3 for an early metal's d and 0.7 for a metal's p."}, "notes": ["Our DFT code projects the states on free atoms' orbitals, made orthogonal by Löwdin's method, and our own script averages over energy, so counts and shares are approximate.", "A shell's centre is the mean energy of the middle 80% of its filled states, over all its element's atoms, and its marks are the means around their 10% and 90% points. Its count includes its share of the bonds, so a formally empty shell has one too.", "Energies are from the Fermi level, and states are counted down to −12 eV. A shell may have gaps between its marks, so its centre is a mean and needn't be a level. Weight in a distant band can pull a mark far out, and the centre too.", "Densities of states are of both spins, and are converged to about 5%, except beside narrow peaks and in dips. Those at the Fermi level are averaged over about 0.1 eV, so beside a steep edge they take in its tail.", "The rest of the states lies in shells that aren't named, such as most elements' outer s, or in no orbital, as between the atoms. Most metals' empty p shells aren't projected on, so their neighbours' counts and shares take in part of that weight.", "The remaining notes are on the crystal's structure and ground state.", "r²SCAN puts the magnetic metals Cr, Fe and Co too low in energy beside many of their compounds, so one that has been made can seem unstable, most of all where that element is among its competing phases.", "r²SCAN can give a metal moments that are too large, or that the real one lacks, and can choose the wrong order."], "caution": "The crystal's structure or ground state is in some doubt; see the notes after the results.", "values": {"filled_shells": {"Mn 3d": {"electrons_per_atom": 5.8, "centre_eV": -2.18, "lower_mark_eV": -4.5, "upper_mark_eV": -0.8}, "Fe 3d": {"electrons_per_atom": 6.7, "centre_eV": -2.98, "lower_mark_eV": -4.9, "upper_mark_eV": -1.1}, "Co 3d": {"electrons_per_atom": 7.8, "centre_eV": -2.61, "lower_mark_eV": -4.6, "upper_mark_eV": -1.1}}, "states_at_the_fermi_level_per_eV_per_atom": 0.39, "mean_states_per_eV_per_atom_in_ranges_from_the_fermi_level": {"−1.5 to 0 eV": 1.16, "−0.3 to 0 eV": 0.42, "0 to 0.3 eV": 0.4, "0 to 1.5 eV": 0.67}, "shares_at_the_fermi_level_percent": {"Co 3d": 36, "Fe 3d": 24, "Mn 3d": 21, "the rest": 20}, "states_at_the_fermi_level_per_eV_per_atom_of_its_element": {"Mn 3d": 0.33, "Fe 3d": 0.37, "Co 3d": 0.28}}, "structure": {"cell": {"a": 2.864, "b": 4.021, "c": 8.185}, "sites": [["Mn", "2a", 0, 0, 0], ["Fe", "2b", 0, 0.5, 0.235], ["Co", "2a", 0, 0, 0.4927], ["Co", "2b", 0, 0.5, 0.7534]], "relaxed_in": "r²SCAN", "starting_structure": "a calculated one from the Alexandria database"}, "ground_state": {"method": "r²SCAN", "program": "our DFT code", "energy_above_hull_meV_per_atom": 77, "magnetic_order": "ferromagnetic"}, "notes_on_the_results": {"notes": ["Within 1.5 eV of the Fermi level the density of states, per eV and atom and averaged over about 0.1 eV, is highest (2.41) at −1.40 eV. It stays above half of that from −2.83 to −0.83 eV, which reaches beyond those 1.5 eV. Within 1.5 eV of the Fermi level it is lowest (0.39) at +0.10 eV.", "The remaining notes are on the crystal's structure and ground state.", "The crystal's relaxation began in space group I-4m2 with 4 atoms in the primitive cell, and didn't keep that symmetry.", "Another structure of this formula, one from Alexandria in space group P4/mmm, lies 62 meV per atom below the crystal."]}, "run_times": {"this_property": ["Our DFT code, r²SCAN single point with density of states (8 atoms, 540 k-points, 2,944-point k-mesh for the density of states, spin-polarised): 1.8 min on 16 vCPUs (AMD EPYC)."]}}